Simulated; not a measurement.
{"formula": "C18H12O6Si", "space_group": "P-1", "property": "orbital make-up of the electronic states", "method": {"name": "r²SCAN+rVV10, with Löwdin's projections of the states", "program": "our DFT code", "known_error": "In our tests on 61 crystals, our DFT code and VASP agreed within 0.05 eV on a centre and 1 point on a share nine times in ten, but another choice of orbitals often changes a share by 10 to 60% of itself, and typically moves a centre by 0.1 eV, or by 0.3 for an early metal's d and 0.7 for a metal's p."}, "notes": ["Our DFT code projects the states on free atoms' orbitals, made orthogonal by Löwdin's method, and our own script averages over energy, so counts and shares are approximate.", "A shell's centre is the mean energy of the middle 80% of its filled states, over all its element's atoms, and its marks are the means around their 10% and 90% points. Its count includes its share of the bonds, so a formally empty shell has one too.", "Energies are from the valence-band top, and states are counted down to −12 eV. A shell may have gaps between its marks, so its centre is a mean and needn't be a level. Weight in a distant band can pull a mark far out, and the centre too.", "The shares of the highest filled and the lowest empty state are means over any states that are degenerate with them. Those within 0.3 eV can differ, since a flatter band nearby can outweigh that state.", "The rest of the states lies in shells that aren't named, such as most elements' outer s, or in no orbital, as between the atoms.", "The remaining notes are on the crystal's structure and ground state.", "In a crystal of molecules, the gap in r²SCAN+rVV10 was typically 35 to 45% narrower than by G₀W₀ in our tests."], "caution": "Some of these results are doubtful; see the notes after them.", "values": {"filled_shells": {"H 1s": {"electrons_per_atom": 0.7, "centre_eV": -5.1, "lower_mark_eV": -11.1, "upper_mark_eV": -2.1}, "Si 3p": {"electrons_per_atom": 1.9, "centre_eV": -3.03, "lower_mark_eV": -10.6, "upper_mark_eV": -0.8}, "C 2p": {"electrons_per_atom": 2.7, "centre_eV": -4.05, "lower_mark_eV": -9.0, "upper_mark_eV": -0.5}, "O 2p": {"electrons_per_atom": 4.5, "centre_eV": -3.43, "lower_mark_eV": -7.9, "upper_mark_eV": -0.5}}, "shares_within_0.3_eV_of_the_valence_band_top_percent": {"C 2p": 68, "O 2p": 28, "Si 3p": 1, "H 1s": 1, "the rest": 2}, "shares_within_0.3_eV_of_the_conduction_band_bottom_percent": {"C 2p": 72, "O 2p": 25, "the rest": 3}, "shares_of_the_highest_filled_state_percent": {"C 2p": 83, "O 2p": 14, "Si 3p": 1, "the rest": 2}, "shares_of_the_lowest_empty_state_percent": {"C 2p": 73, "O 2p": 23, "the rest": 3}}, "structure": {"cell": {"a": 8.806, "b": 9.379, "c": 10.063, "alpha": 93.72, "beta": 108.62, "gamma": 104.02}, "sites": [["H", "2i", 0.0044, 0.127, 0.3071], ["H", "2i", 0.0407, 0.8967, 0.9418], ["H", "2i", 0.0265, 0.1811, 0.9242], ["H", "2i", 0.0641, 0.7195, 0.9814], ["H", "2i", 0.2472, 0.5631, 0.1205], ["H", "2i", 0.3282, 0.4722, 0.0122], ["H", "2i", 0.2697, 0.0401, 0.3109], ["H", "2i", 0.3215, 0.6157, 0.6212], ["H", "2i", 0.2884, 0.8412, 0.9103], ["H", "2i", 0.376, 0.5514, 0.404], ["H", "2i", 0.449, 0.5373, 0.194], ["H", "2i", 0.5132, 0.3101, 0.0652], ["Si", "2i", 0.2251, 0.3041, 0.1625], ["C", "2i", 0.0169, 0.207, 0.0279], ["C", "2i", 0.0481, 0.2706, 0.498], ["C", "2i", 0.0677, 0.8124, 0.4385], ["C", "2i", 0.0756, 0.2329, 0.3743], ["C", "2i", 0.0676, 0.4121, 0.7022], ["C", "2i", 0.1337, 0.4062, 0.5856], ["C", "2i", 0.1953, 0.3359, 0.3384], ["C", "2i", 0.2545, 0.5089, 0.5545], ["C", "2i", 0.284, 0.4706, 0.4307], ["C", "2i", 0.3227, 0.4864, 0.1189], ["C", "2i", 0.3092, 0.0963, 0.7583], ["C", "2i", 0.3741, 0.1853, 0.1819], ["C", "2i", 0.3622, 0.0667, 0.2597], ["C", "2i", 0.3852, 0.8672, 0.8638], ["C", "2i", 0.4022, 0.9848, 0.7886], ["C", "2i", 0.4754, -0.0157, 0.2731], ["C", "2i", 0.5012, 0.2165, 0.1228], ["C", "2i", 0.5021, 0.1404, 0.6489], ["O", "2i", 0.0555, 0.7212, 0.3185], ["O", "2i", 0.1016, 0.507, 0.8009], ["O", "2i", 0.1603, 0.9358, 0.4739], ["O", "2i", 0.1963, 0.1155, 0.7929], ["O", "2i", 0.377, 0.1905, 0.6788], ["O", "2i", 0.4333, 0.8026, 0.4295]], "relaxed_in": "r²SCAN+rVV10", "starting_structure": "a measured one from the Crystallography Open Database"}, "ground_state": {"method": "r²SCAN+rVV10", "program": "our DFT code", "energy_above_hull_meV_per_atom": 324, "magnetic_order": "none"}, "notes_on_the_results": {"notes": ["What a shell has below the lowest energy that is counted, as in the 2s bands of N, O and F, is left out, so its count can be short. That limit may run through a band here, so the marks and centres of H 1s and Si 3p may depend on it.", "The remaining notes are on the crystal's structure and ground state.", "The crystal's relaxation moved far from the starting structure.", "Its volume ends 8% smaller than in the measured structure from which it began. The calculation leaves out thermal and zero-point expansion."]}, "run_times": {"this_property": ["Our DFT code, r²SCAN+rVV10 single point with density of states (74 atoms, 3×3×3 k-mesh, 294-point k-mesh for the density of states): 4.2 min on 16 vCPUs (AMD EPYC)."]}}